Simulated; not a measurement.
{"formula": "TlHCO2", "space_group": "Pnna", "property": "point defect", "of": {"defect": "interstitial Cu"}, "method": {"name": "HSE06 supercell at one k-point, with the atoms held where r²SCAN left them after a search in PBEsol, and corrected for its size", "program": "VASP 6.6.1, with our DFT code for the band gap and the permittivities, and pydefect 0.10.1 for the correction"}, "notes": ["Charges from +3 to −3 were calculated, in a supercell of 80 atoms whose images lie 11.6 Å apart. There, at one mean-value k-point, away from Γ, VASP relaxed 16 defect structures with PBEsol, and then, with r²SCAN, the best at each charge that the defect held. A relaxation stops, often at its first step in the second functional, once it is predicted to gain under 4 meV more in the first or 8 meV in the second, and that gain is counted. One that runs out of steps may have up to 50 meV left. The size correction (after Kumagai and Oba) uses a static permittivity of 7 to 23 by axis.", "The study in r²SCAN has these doubts. A charge more negative than −1 would be unusual for this defect, and isn't counted. Its last electrons may be trapped on the host's atoms beside it. Whether a charge more negative than −1 is stable isn't known, since that turns on an energy that this method can't give. The hybrid ran only on its structures, so a level beside a charge of −3 isn't settled here either.", "Each charge's spin was chosen at a k-point that splits degenerate levels, and in PBEsol unless another came close there, so a higher one may be the true one. Only its likeliest places were calculated, so a lower one may have been missed. Only the nearest neighbours are listed, so longer bonds may be left out.", "The remaining notes are on the crystal's structure and ground state.", "The gap in r²SCAN is typically 20 to 30% too narrow, by our tests.", "With spin–orbit coupling a gap in r²SCAN is usually too narrow, so it needn't be nearer the real one than the gap without."], "caution": "Some of these results are doubtful; see the notes after them.", "values": {"host_band_gap_eV": 4.41, "stable_charges": [2, 1, -1], "further_charges_may_be_stable": true, "transition_levels": [{"charges": "+2/+1", "above_valence_band_eV": 0.46, "below_conduction_band_eV": 3.95}, {"charges": "+1/-1", "above_valence_band_eV": 3.31, "below_conduction_band_eV": 1.1}]}, "structure": {"cell": {"a": 6.759, "b": 7.926, "c": 5.814}, "sites": [["Tl", "4c", 0.25, 0, 0.2364], ["H", "4d", 0.6659, 0.25, 0.25], ["C", "4d", 0.8296, 0.25, 0.25], ["O", "8e", 0.0842, 0.6702, 0.592]], "relaxed_in": "r²SCAN", "starting_structure": "a calculated one from the Materials Project"}, "ground_state": {"method": "r²SCAN", "program": "our DFT code", "energy_above_hull_meV_per_atom": 106, "magnetic_order": "none"}, "notes_on_the_results": {"notes": ["VASP then ran HSE06 on seven of the defect's structures and on the perfect cell, with the atoms held. Those are the states that were stable in r²SCAN or might become so, with any other spin that lay lowest in PBEsol but that neither of the two could hold, and the hybrid hasn't tested any other charge. The valence-band top is the perfect cell's highest level, moved by r²SCAN's step from its k-point to the true top, and the gap of 4.4 eV is HSE06's by our DFT code. These values leave out spin–orbit coupling, which narrows the ground state's gap by 0.26 eV.", "As the Fermi level rises through the gap, the defect's charge seems to go from +2 to +1, then −1, then −3. (+2/+1) lies 0.46 eV above the valence-band top and 3.95 eV below the conduction-band bottom. (+1/−1) lies 3.31 eV above the valence-band top and 1.10 eV below the conduction-band bottom. It takes more than one electron at once (negative U), and there the charge 0 lies 0.14 eV higher. (−1/−3) isn't settled, and came out 4.32 eV above the valence-band top and 0.09 eV below the conduction-band bottom. It takes more than one electron at once (negative U), and there the charge −2 lies 0.27 eV higher.", "Counting from the valence-band top, the study from r²SCAN's energies, in the same gap, has (+2/+1) at 0.49 eV; (+1/−1) at 3.16 eV; (−1/−3) at 4.02 eV. Not all of that study's levels are settled.", "At a charge of +1, it has 2 O at 1.85 Å, and one H atom has moved 0.9 Å away from it. At a charge of +2, with one unpaired electron and 49% of the atoms' spin on one Cu, it has 2 O at 1.88 Å and 1 H at 2.27 Å, and one O atom has moved 1.3 Å towards it. At a charge of −1, it has 2 C at 2.44 to 2.77 Å, 2 H at 2.51 to 2.75 Å, 4 Tl at 2.67 to 3.01 Å and 2 O at 2.94 Å, and 2 O atoms have moved 1.0 to 1.1 Å away from it. At a charge of −3, it has 2 C at 2.00 Å, 2 H at 2.53 Å and 3 Tl at 2.77 to 2.92 Å, and 2 O atoms have moved 0.8 Å away from it.", "At a charge of +3 and −3 at least one starting structure didn't settle, or rearranged the whole cell, and is left out. Where Cu has a partly filled d or f shell, its levels are less sure, since its structures and spins come from semilocal functionals, and a hybrid too can misplace such a shell. That near the conduction-band bottom, and at so high a charge, (−1/−3) may not lie in the gap at all, given the error of the correction for the cell's size.", "In the study in r²SCAN, the last hole at a charge of +2 is bound hardly more deeply, if at all, than one that traps itself in the perfect crystal, which gains 0.57 eV with its self-interaction avoided. So it may belong or pass to the host, and that charge may not be stable. In such a compound of Tl, HSE06's gap may be too wide as well as too narrow, and the levels' depths err with it.", "The remaining notes are on the crystal's structure and ground state.", "The crystal's relaxation began in space group Pna2_1 with 20 atoms in the primitive cell, and ended within 0.03 Å of the higher symmetry of space group Pnna."], "on_the_method": {"known_error": "This sort of defect wasn't checked systematically, but donors' levels deeper than 0.1 eV were 0.3 eV from measured ones on average, and anion vacancies' 0.5 eV."}}, "run_times": {"this_property": ["Our DFT code, r²SCAN single point, 2 runs (20 atoms): 9 s (36 k-points) and 17 s (120 k-points) on 4 vCPUs (AMD EPYC).", "Our DFT code, HSE06 single point (20 atoms, 24 k-points): 33 s on 16 vCPUs (AMD EPYC).", "Our DFT code, r²SCAN single point with band energies (20 atoms, 64 k-points, bands at 4 k-points): 13 s on 4 vCPUs (AMD EPYC).", "Our DFT code, r²SCAN DFPT Γ-point phonons, permittivity and Born charges with their ground state (20 atoms, 36 k-points, further k-points of its own for the field's response): 43 s on 16 vCPUs (AMD EPYC).", "pydefect, finite-size charge corrections, 27 runs: 2 to 4 s each on 4 vCPUs, summing to 71 s.", "Its runs, timed or not, include those on the perfect crystal, and the semilocal search for the defect's structures."]}}